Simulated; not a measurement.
{"formula": "ScNi4Ir", "space_group": "F-43m", "property": "Bader charges", "method": {"name": "r²SCAN, with Bader's analysis of the density", "program": "our DFT code", "known_error": "In our tests on over 100 crystals, our DFT code's and VASP's mean charges of an element differed by 0.01 e in the median, and by about 0.3 e at most, in perchlorates, where our DFT code's match a calculation with all the electrons."}, "notes": ["A Bader charge is not an oxidation state: in a salt it's usually smaller, and in an alloy it also counts how the atoms share the space.", "Our own script averages the atoms' charges, and gives any maximum of the density on a bond between two like atoms of a non-metal or metalloid to those atoms.", "Electrons between the atoms, as in an electride, count as an atom's unless the density has a maximum there.", "The values leave out spin–orbit coupling.", "The remaining notes are on the crystal's structure and ground state.", "r²SCAN can give a metal moments that are too large, or that the real one lacks, and can choose the wrong order."], "structure": {"cell": {"a": 6.682}, "sites": [["Sc", "4a", 0, 0, 0], ["Ni", "16e", 0.6239, 0.6239, 0.6239], ["Ir", "4c", 0.25, 0.25, 0.25]], "relaxed_in": "r²SCAN", "starting_structure": "a calculated one from the Alexandria database"}, "values": {"mean_charges_e": {"Sc": 1.64, "Ni": -0.18, "Ir": -0.91}, "mean_basin_volumes_Å3": {"Sc": 9.4, "Ni": 11.4, "Ir": 19.7}}, "ground_state": {"method": "r²SCAN", "program": "our DFT code", "energy_above_hull_meV_per_atom": 65, "magnetic_order": "ferromagnetic"}, "run_times": {"this_property": ["Our DFT code, r²SCAN single point with Bader charges (6 atoms, 12×12×12 k-mesh, spin-polarised): 57 s on 4 vCPUs (AMD EPYC)."]}}